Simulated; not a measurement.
{"material": "amorphous SiO₂/largely crystalline HfO₂ with an oxide layer of 50% Ba and 50% P", "family": "dipole layers between amorphous silica and largely crystalline hafnia", "design": {"dopant": "P", "codopant": "Ba", "share": 50}, "added_cations_1e14_per_cm2": {"Ba": 3.63, "P": 3.63}, "method": "Learned potentials made this structure. NEP89 quenched the two films, and PET-MAD relaxed them, and then, with every mass set to 25 u, melted the middle of the stack at 5000 K, held it at 3200 K for 4.5 ps, cooled it to 1400 K in 9 ps and then to 100 K, and relaxed it. r²SCAN at 500 eV (PAW, Γ point, dipole correction) then relaxed it for up to 12 steps, towards 0.12 eV/Å. Atoms tagged 0 stayed where the potentials put them, and those tagged 2 moved as one body. The undoped stacks' and crystalline oxides' values were calculated beforehand in the DFT code, with the same PAW files. A threshold shift is the vacuum step of a blank, which is the same stack with a layer of HfO₂, less this stack's. In trials with P alone, no chain of bonds joined the silica to the hafnia in 3 of 16 cells. The shift of such a cell is that of two separate faces with the oxide between them, and not of a bonded gate stack.", "check_against_measurements": "This method missed its check: for six elements, differences between mean shifts were 0.32 V off, where 0.25 was allowed and predicting no change gives 0.44. That supports a large change's direction, and not its size. The other quantities are unchecked. No measured shift was compared for Ba. No measured shift was compared for P.", "limits": "There is no silicon channel, gate metal or fixed charge, and the layer was put at the interface by hand. The potentials have no explicit long-range electrostatics. PET-MAD's energies favour large dipoles more than r²SCAN's do, so it probably exaggerates differences between layers. The slab's free faces can set its gap. The melt's height is fixed by an assumed volume for each oxide, which the added thickness mostly repeats.", "note": "This is one small glass. Its step scatters from glass to glass by 0.6 to 1.2 V, depending on the layer, so only the mean of many is a prediction. A state's shares are as the DFT code divides it among the atoms, and another division would give other shares.", "zero_of_the_shifts": "The blank only adds HfO₂ to HfO₂, which should shift nothing, yet its vacuum step lies 0.26 ± 0.05 V from that of the stack with no layer, for an unknown cause. So the zero of these shifts is unsure by about that much, and those from the blank were mostly more negative than the measured ones.", "threshold_shift_of_all_cells_V": {"mean": -0.84, "standard_error": 0.082, "cells": 128, "mean_from_the_stack_with_no_layer": -0.575}, "r2SCAN": {"vacuum_step_hafnia_less_silica_eV": -1.014, "slab_gap_eV": 4.317, "highest_filled_state_shares": {"Si": 0.0, "O": 0.95, "Hf": 0.05, "P": 0.0, "Ba": 0.0}, "lowest_empty_state_shares": {"Si": 0.0, "O": 0.4, "Hf": 0.6, "P": 0.0, "Ba": 0.0}, "threshold_shift_V": -0.613, "largest_force_left_eV_per_angstrom": 0.106, "dopants": {"Ba": {"effective_coordination_number": 6.19, "oxygen_bond_angstrom": 2.771, "share_of_its_oxygens_on_Si": 0.26, "share_of_its_oxygens_on_Hf": 0.42}, "P": {"effective_coordination_number": 3.9, "oxygen_bond_angstrom": 1.54, "share_of_its_oxygens_on_Si": 0.0, "share_of_its_oxygens_on_Hf": 0.53}}, "Si_O_Si_bridges": 47, "oxygens_on_one_Si": 2, "O_O_bonds": 0}, "structure_from_the_learned_potentials": {"cell_angstrom": [10.5, 10.5, 30.0], "elements": "Si Si O O Si O O Si O Si Si Si O O O O Si Si O O O O Si O O O O O Si O Si O O O O O Si O Si O Si O O O O O O O O O Si O Si Si Si Si O Si O O O O O Si Si O O O O O O Si O O O O O O Hf O O O O O Hf O O Hf O Hf O O Hf O O O Hf Hf O Hf Hf O O Hf O O O O Hf Hf O Hf Hf Hf O O O O Hf O O O O O O O Hf O Hf Hf O O Hf O O O O Hf Hf Hf O Hf O O O O O P O Ba P O P O O O O O O O Ba P Ba O O Ba", "tags": "1001111011100101110100101010010110101001110001111110100011100001001110101122122121122222211111211212222112122221212111122211111121222121212111221111111111111111111111", "positions_angstrom": [[7.112, 4.244, 12.193], [10.06, 7.42, 6.283], [2.42, 7.739, 7.422], [3.702, 8.328, 9.802], [9.258, 0.925, 11.568], [0.588, 3.425, 9.433], [6.114, 5.908, 9.867], [6.4, 3.985, 6.83], [7.323, 3.734, 10.641], [2.458, 1.499, 11.938], [7.217, 1.506, 13.838], [7.18, 6.887, 5.977], [9.618, 8.591, 7.335], [4.081, 1.427, 11.758], [2.889, 2.609, 8.346], [0.674, 9.194, 9.567], [0.598, 3.446, 11.054], [7.397, 4.928, 9.508], [6.654, 5.325, 5.887], [0.157, 4.934, 11.491], [2.307, 5.9, 5.626], [6.117, 7.909, 5.246], [4.903, 5.469, 10.902], [0.992, 3.598, 6.82], [4.101, 4.373, 10.0], [8.722, 7.001, 5.418], [9.919, 7.467, 11.367], [6.251, 1.048, 8.394], [8.091, 9.01, 7.7], [7.671, 1.422, 15.341], [3.432, 8.661, 8.272], [1.916, 0.692, 10.602], [2.028, 0.898, 13.348], [0.709, 1.144, 8.267], [5.595, 4.843, 12.238], [4.889, 4.062, 7.399], [9.398, 5.932, 11.275], [2.571, 5.163, 8.1], [4.986, 8.916, 5.872], [1.858, 8.349, 11.752], [1.511, 0.05, 9.173], [10.139, 10.061, 11.722], [0.806, 8.001, 5.379], [0.138, 6.085, 7.044], [6.625, 2.439, 6.249], [5.856, 0.61, 13.434], [6.051, 10.49, 10.819], [8.238, 5.442, 12.346], [8.334, 1.111, 10.256], [8.76, 5.76, 9.782], [3.425, 8.148, 11.371], [2.778, 10.134, 8.265], [0.389, 8.745, 11.117], [1.266, 2.675, 8.155], [3.678, 4.028, 8.466], [6.469, 0.862, 6.769], [3.974, 6.637, 11.568], [5.075, 0.209, 12.054], [7.112, 3.047, 13.264], [7.447, 4.266, 8.029], [7.717, 10.283, 6.713], [4.834, 8.659, 7.478], [3.55, 8.438, 5.185], [7.062, 0.33, 9.631], [1.484, 5.181, 6.874], [7.299, 7.582, 7.463], [2.034, 3.063, 11.687], [7.74, 9.426, 9.196], [8.407, 0.822, 12.937], [5.354, 0.035, 5.844], [4.261, 9.272, 12.267], [2.321, 7.546, 5.807], [5.698, 2.424, 20.046], [7.716, 7.944, 21.186], [3.688, 4.378, 24.764], [6.133, 7.872, 24.812], [8.876, 5.599, 15.303], [6.453, 6.12, 23.0], [7.57, 0.873, 23.28], [4.876, 7.58, 20.651], [3.732, 6.117, 22.803], [0.086, 3.731, 14.626], [4.701, 4.724, 19.765], [8.987, 9.62, 22.803], [7.57, 4.372, 23.286], [8.941, 7.873, 24.76], [3.687, 0.873, 24.755], [2.322, 7.87, 23.281], [6.128, 0.868, 24.804], [6.464, 8.172, 19.488], [10.226, 7.887, 20.726], [4.045, 2.255, 16.479], [9.106, 9.749, 20.625], [6.865, 4.572, 17.442], [8.935, 0.875, 24.756], [8.01, 0.92, 21.179], [1.339, 0.757, 19.377], [10.235, 6.12, 24.389], [10.26, 4.541, 20.636], [2.322, 4.372, 23.286], [4.986, 9.618, 24.383], [6.452, 2.623, 22.997], [1.207, 9.621, 23.002], [1.033, 7.985, 19.198], [2.815, 0.873, 21.046], [6.132, 4.368, 24.815], [7.429, 6.198, 19.306], [8.98, 2.626, 22.803], [4.984, 6.119, 24.391], [2.318, 0.872, 23.284], [3.731, 2.628, 22.805], [3.498, 6.073, 20.661], [7.573, 7.87, 23.285], [3.788, 9.419, 20.663], [1.202, 6.12, 22.994], [7.893, 9.48, 19.073], [2.867, 7.344, 15.797], [2.504, 9.468, 19.106], [9.359, 2.565, 20.693], [8.939, 4.378, 24.761], [3.734, 9.618, 22.799], [1.201, 2.621, 22.994], [0.023, 0.834, 20.918], [2.387, 7.849, 21.107], [0.953, 8.715, 14.933], [2.098, 6.102, 19.155], [3.901, 2.735, 20.656], [8.243, 2.864, 19.092], [10.234, 9.62, 24.39], [8.99, 6.208, 20.692], [0.883, 7.868, 24.811], [0.878, 0.872, 24.813], [4.984, 2.621, 24.39], [9.881, 6.222, 18.781], [0.882, 4.368, 24.811], [7.737, 4.422, 21.19], [3.691, 7.871, 24.754], [8.356, 5.866, 17.329], [10.232, 2.621, 24.388], [0.741, 4.59, 18.81], [0.014, 9.783, 18.958], [6.682, 4.117, 19.474], [6.458, 9.619, 22.992], [8.981, 6.123, 22.803], [5.722, 7.147, 15.266], [0.49, 2.611, 19.199], [0.761, 7.634, 17.177], [2.821, 2.357, 17.353], [3.166, 2.013, 18.862], [4.43, 5.198, 16.229], [1.36, 7.529, 15.772], [10.107, 2.292, 11.657], [10.251, 4.935, 15.418], [0.844, 6.08, 15.172], [5.921, 9.466, 16.278], [5.458, 7.488, 17.759], [5.329, 9.874, 19.602], [1.748, 1.266, 17.085], [2.604, 4.27, 21.173], [7.688, 7.68, 16.783], [10.442, 1.025, 14.944], [6.174, 7.977, 16.437], [6.717, 0.992, 17.788], [2.274, 3.803, 17.411], [10.209, 4.61, 16.978], [3.566, 9.875, 15.04]]}, "structure_after_r2SCAN": {"cell_angstrom": [10.5, 10.5, 30.0], "elements": "Si Si O O Si O O Si O Si Si Si O O O O Si Si O O O O Si O O O O O Si O Si O O O O O Si O Si O Si O O O O O O O O O Si O Si Si Si Si O Si O O O O O Si Si O O O O O O Si O O O O O O Hf O O O O O Hf O O Hf O Hf O O Hf O O O Hf Hf O Hf Hf O O Hf O O O O Hf Hf O Hf Hf Hf O O O O Hf O O O O O O O Hf O Hf Hf O O Hf O O O O Hf Hf Hf O Hf O O O O O P O Ba P O P O O O O O O O Ba P Ba O O Ba", "tags": "1001111011100101110100101010010110101001110001111110100011100001001110101122122121122222211111211212222112122221212111122211111121222121212111221111111111111111111111", "positions_angstrom": [[7.122, 4.236, 12.176], [10.06, 7.42, 6.283], [2.42, 7.739, 7.422], [3.703, 8.294, 9.79], [9.251, 0.922, 11.531], [0.593, 3.426, 9.433], [6.12, 5.897, 9.863], [6.4, 3.985, 6.83], [7.336, 3.725, 10.625], [2.46, 1.504, 11.911], [7.192, 1.492, 13.793], [7.18, 6.887, 5.977], [9.618, 8.591, 7.335], [4.077, 1.426, 11.713], [2.889, 2.609, 8.346], [0.671, 9.192, 9.559], [0.592, 3.447, 11.056], [7.407, 4.925, 9.505], [6.654, 5.325, 5.887], [0.156, 4.938, 11.481], [2.307, 5.9, 5.626], [6.117, 7.909, 5.246], [4.909, 5.461, 10.898], [0.992, 3.598, 6.82], [4.097, 4.375, 9.995], [8.722, 7.001, 5.418], [9.908, 7.472, 11.356], [6.251, 1.048, 8.394], [8.091, 9.01, 7.7], [7.659, 1.394, 15.286], [3.432, 8.661, 8.272], [1.912, 0.702, 10.58], [2.019, 0.89, 13.306], [0.709, 1.144, 8.267], [5.599, 4.811, 12.217], [4.889, 4.062, 7.399], [9.399, 5.934, 11.259], [2.571, 5.163, 8.1], [4.986, 8.916, 5.872], [1.856, 8.327, 11.726], [1.505, 0.048, 9.168], [10.146, 10.068, 11.709], [0.806, 8.001, 5.379], [0.138, 6.085, 7.044], [6.625, 2.439, 6.249], [5.823, 0.622, 13.412], [6.055, 10.482, 10.812], [8.228, 5.448, 12.311], [8.348, 1.11, 10.206], [8.771, 5.756, 9.763], [3.426, 8.131, 11.36], [2.778, 10.134, 8.265], [0.388, 8.742, 11.11], [1.266, 2.675, 8.155], [3.678, 4.028, 8.466], [6.469, 0.862, 6.769], [3.989, 6.628, 11.578], [5.062, 0.208, 12.032], [7.133, 3.038, 13.238], [7.447, 4.266, 8.029], [7.717, 10.283, 6.713], [4.834, 8.659, 7.478], [3.55, 8.438, 5.185], [7.061, 0.325, 9.626], [1.484, 5.181, 6.874], [7.299, 7.582, 7.463], [2.03, 3.067, 11.681], [7.73, 9.415, 9.192], [8.35, 0.795, 12.861], [5.354, 0.035, 5.844], [4.244, 9.277, 12.237], [2.321, 7.546, 5.807], [5.509, 2.407, 19.861], [7.513, 7.914, 20.996], [3.492, 4.35, 24.576], [5.937, 7.845, 24.624], [8.757, 5.538, 15.109], [6.256, 6.093, 22.812], [7.373, 0.845, 23.092], [4.673, 7.546, 20.444], [3.536, 6.09, 22.616], [-0.005, 3.689, 14.457], [4.501, 4.69, 19.591], [8.79, 9.592, 22.615], [7.374, 4.344, 23.098], [8.744, 7.845, 24.573], [3.49, 0.846, 24.567], [2.125, 7.842, 23.094], [5.932, 0.84, 24.617], [6.27, 8.125, 19.292], [10.027, 7.84, 20.537], [3.878, 2.195, 16.337], [8.907, 9.713, 20.441], [6.66, 4.55, 17.236], [8.738, 0.847, 24.568], [7.803, 0.89, 20.968], [1.149, 0.734, 19.23], [10.038, 6.092, 24.201], [10.071, 4.508, 20.478], [2.125, 4.344, 23.098], [4.79, 9.591, 24.196], [6.255, 2.595, 22.81], [1.01, 9.593, 22.814], [0.841, 7.964, 19.021], [2.623, 0.845, 20.869], [5.936, 4.34, 24.628], [7.243, 6.167, 19.101], [8.784, 2.598, 22.616], [4.787, 6.091, 24.204], [2.122, 0.845, 23.096], [3.535, 2.601, 22.617], [3.293, 6.046, 20.472], [7.377, 7.842, 23.097], [3.6, 9.392, 20.474], [1.006, 6.092, 22.807], [7.71, 9.419, 18.875], [2.698, 7.35, 15.716], [2.316, 9.44, 18.922], [9.16, 2.54, 20.508], [8.742, 4.35, 24.574], [3.538, 9.59, 22.611], [1.005, 2.593, 22.806], [-0.177, 0.804, 20.76], [2.19, 7.825, 20.916], [0.8, 8.656, 14.743], [1.908, 6.078, 18.966], [3.723, 2.72, 20.482], [8.064, 2.876, 18.894], [10.037, 9.592, 24.203], [8.791, 6.168, 20.502], [0.687, 7.841, 24.624], [0.681, 0.845, 24.625], [4.787, 2.593, 24.202], [9.69, 6.15, 18.606], [0.685, 4.341, 24.624], [7.521, 4.401, 20.998], [3.494, 7.844, 24.566], [8.189, 5.793, 17.126], [10.036, 2.594, 24.2], [0.565, 4.551, 18.656], [-0.175, 9.761, 18.799], [6.482, 4.105, 19.272], [6.261, 9.592, 22.804], [8.784, 6.095, 22.615], [5.535, 7.162, 15.042], [0.29, 2.572, 19.039], [0.544, 7.613, 17.004], [2.65, 2.318, 17.199], [2.98, 1.982, 18.707], [4.234, 5.198, 16.016], [1.192, 7.498, 15.621], [10.095, 2.291, 11.647], [10.132, 4.881, 15.248], [0.728, 6.034, 15.034], [5.824, 9.441, 16.113], [5.308, 7.444, 17.54], [5.141, 9.84, 19.416], [1.582, 1.227, 16.927], [2.394, 4.243, 20.979], [7.54, 7.591, 16.54], [10.353, 0.941, 14.823], [6.036, 7.943, 16.225], [6.548, 0.959, 17.673], [2.105, 3.76, 17.249], [10.058, 4.549, 16.801], [3.442, 9.861, 14.982]]}, "run_times": ["melt and quench of 2 cells with the learned potential PET-MAD, 64 runs (166 atoms): 2,567 to 7,205 s each on 4 vCPUs (AMD EPYC, Intel Xeon).", "r²SCAN relaxation, 128 runs (166 atoms): 124 to 1,775 s each on 16 vCPUs (AMD EPYC, Intel Xeon).", "HSE06 single point, 4 runs (166 atoms): 391 to 830 s each on 16 vCPUs (AMD EPYC)."]}